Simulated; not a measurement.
{"material": "amorphous Ga₀.₈Tm₀.₂O₁.₅ on GaN", "family": "amorphous insulators on GaN and silicon carbide", "design": {"channel": "GaN", "host": "Ga", "guest": "Tm", "share": 0.2, "nitrogen": 0}, "what": "one cell of amorphous Ga₀.₈Tm₀.₂O₁.₅", "formula": "Ga37Tm9O69", "method": "Quenched from the melt with the learned potential PET-MAD, which also gave the vibrations, and relaxed with its cell in r²SCAN (our DFT code). The gap with vibrations is from one snapshot, so its difference from the gap at rest is noisy. A gap is at Γ. It passes over one filled level for every 20 anions, and up to as many empty ones that are spread over fewer than ten atoms. The optical permittivity is from r²SCAN in VASP.", "check_against_measurements": {"summary": "Barriers for holes were compared with 18 photoemission values from three groups, mostly of simple oxides on GaN. A change of insulator within one group's values was 0.63 eV off, against 1.03 eV for predicting no change, but among the metal oxides alone it was hardly better than predicting no change. Barriers for electrons failed the same check (1.6 eV off, no better than no change), and oxynitrides, the interface's own dipole and the other properties are unchecked.", "properties": {"barrier for holes": {"bar": "missed, with an error in a change of 0.63 eV, where 0.5 was allowed and predicting no change gives 1.03", "least_change_taken_as_resolved": "0.65 eV"}}, "failed": {"barrier for electrons": "an error in a change of 1.63 eV, against a bar of 0.50 and 1.60 for predicting no change"}}, "known_limit": "Against 12 measured cases on GaN and SiC, ten of this method's conduction edges were within about 0.8 eV, as often high as low. MgO's was about 3 eV too low, and that of an oxide of Al and Ti 1.5 eV too high. So a change in the barrier for electrons between insulators was no better than predicting none. Where our DFT code holds a lanthanide's 4f shell in the core, it uses pslibrary's PAW files with an added f projector. That projector was set by agreement with VASP, so a repeat in VASP isn't wholly independent.", "caveats": ["The learned potential treated Tm as Lu. DFT has Tm with its 4f shell in the core, so the edges leave out any 4f levels.", "By our own rule, a cell is partly crystallised if its cations' strongest Bragg peak is over half a perfect crystal's. Glassy ones have 0.15 to 0.4 of it, and some lie between.", "The hybrid's gaps of these glasses can miss those of real films by about 2 eV either way. Silica's is 9.9 eV against a measured 8.9 (Afanas'ev and Stesmans, 2000), and MgO's barriers on GaN are 2.3 eV for holes and 0.1 for electrons, against a measured 1.2 and 2.8 (Supardan and colleagues, 2019)."], "quench_ps": 14.7, "partly_crystallised": false, "density_g_cm3": 5.907, "optical_permittivity_zz": 3.458, "gap_ev": {"r2scan": 2.823, "hse06": 3.947, "dielectric_dependent_pbe0": 5.071, "dielectric_dependent_pbe0_with_vibrations": 4.902}, "cations": {"Ga": {"anions_around": 4.459, "median_bond_angstrom": 1.879}, "Tm": {"anions_around": 6.778, "median_bond_angstrom": 2.317}}, "largest_force_left_ev_angstrom": 0.055, "structure_from_learned_potential": {"lattice_angstrom": [[11.352, 0.0, 0.0], [0.0, 11.352, 0.0], [0.0, 0.0, 11.352]], "sites_fractional": [["O", 0.6352, 0.9893, 0.3033], ["O", 0.1065, 0.2839, 0.3803], ["O", 0.8337, 0.7977, 0.6734], ["O", 0.458, 0.4068, 0.9779], ["Ga", 0.2811, 0.8081, 0.7286], ["Ga", 0.5915, 0.0489, 0.947], ["Ga", 0.8038, 0.9449, 0.7455], ["Ga", 0.8896, 0.1499, 0.2447], ["O", 0.9816, 0.9218, 0.9828], ["Tm", 0.0712, 0.5336, 0.0376], ["O", 0.7307, 0.9748, 0.8927], ["Ga", 0.7675, 0.3689, 0.2848], ["Tm", 0.5055, 0.8711, 0.1968], ["O", 0.5863, 0.2017, 0.8941], ["Ga", 0.0696, 0.96, 0.8519], ["Ga", 0.9862, 0.7827, 0.0781], ["Ga", 0.2933, 0.2739, 0.1485], ["O", 0.5815, 0.7973, 0.0344], ["O", 0.349, 0.18, 0.0198], ["Ga", 0.3951, 0.5944, 0.209], ["O", 0.1166, 0.7238, 0.9939], ["Ga", 0.4397, 0.263, 0.912], ["O", 0.3301, 0.8916, 0.0971], ["Ga", 0.0485, 0.3721, 0.2565], ["O", 0.6803, 0.5194, 0.9425], ["O", 0.4181, 0.3629, 0.2007], ["Ga", 0.3539, 0.6484, 0.4529], ["Tm", 0.0927, 0.4591, 0.7542], ["O", 0.2616, 0.7052, 0.6086], ["O", 0.2826, 0.1528, 0.256], ["O", 0.2798, 0.0761, 0.675], ["O", 0.6658, 0.31, 0.1609], ["O", 0.9046, 0.6449, 0.0563], ["Ga", 0.144, 0.1278, 0.3385], ["O", 0.0092, 0.0487, 0.2965], ["O", 0.427, 0.8697, 0.6726], ["O", 0.469, 0.0272, 0.4832], ["O", 0.4777, 0.6084, 0.5541], ["O", 0.2338, 0.6297, 0.1732], ["Ga", 0.0913, 0.3059, 0.5418], ["Ga", 0.3801, 0.1388, 0.4044], ["Ga", 0.222, 0.1781, 0.7905], ["O", 0.8451, 0.8904, 0.3973], ["Tm", 0.7172, 0.6563, 0.0968], ["O", 0.0556, 0.1458, 0.58], ["O", 0.2061, 0.3983, 0.6106], ["O", 0.9393, 0.0261, 0.776], ["O", 0.4234, 0.7312, 0.3143], ["Ga", 0.331, 0.0158, 0.9926], ["O", 0.7903, 0.6066, 0.5031], ["Ga", 0.6002, 0.5414, 0.7928], ["Ga", 0.8121, 0.4469, 0.8738], ["Tm", 0.7709, 0.4099, 0.5595], ["O", 0.3491, 0.2818, 0.7829], ["O", 0.4338, 0.5366, 0.7801], ["O", 0.5264, 0.1936, 0.3311], ["O", 0.5508, 0.1407, 0.6653], ["O", 0.4594, 0.9728, 0.8898], ["Ga", 0.119, 0.6606, 0.285], ["Ga", 0.867, 0.6406, 0.6488], ["O", 0.8839, 0.4085, 0.4026], ["Ga", 0.6366, 0.1429, 0.214], ["O", 0.6558, 0.7551, 0.2559], ["Ga", 0.762, 0.844, 0.5303], ["O", 0.592, 0.3973, 0.6932], ["O", 0.0641, 0.8093, 0.225], ["O", 0.6214, 0.7782, 0.5023], ["O", 0.1951, 0.0526, 0.905], ["Ga", 0.3597, 0.5305, 0.921], ["O", 0.4163, 0.5169, 0.3608], ["O", 0.9892, 0.6961, 0.407], ["O", 0.7914, 0.2939, 0.825], ["Ga", 0.4813, 0.3584, 0.3593], ["Ga", 0.6505, 0.2487, 0.7412], ["O", 0.7968, 0.0914, 0.1247], ["O", 0.7553, 0.2274, 0.6047], ["Ga", 0.8918, 0.5699, 0.3647], ["O", 0.8251, 0.8507, 0.1277], ["O", 0.774, 0.5337, 0.729], ["O", 0.2358, 0.0558, 0.4463], ["O", 0.0891, 0.2625, 0.7971], ["Ga", 0.1091, 0.7084, 0.5409], ["Ga", 0.7499, 0.8843, 0.2674], ["Tm", 0.9257, 0.2081, 0.7158], ["Ga", 0.5268, 0.7461, 0.6293], ["Ga", 0.4345, 0.0324, 0.6419], ["Ga", 0.8337, 0.9763, 0.0221], ["O", 0.585, 0.7173, 0.7812], ["O", 0.3936, 0.2894, 0.4814], ["O", 0.732, 0.9857, 0.6064], ["Tm", 0.3947, 0.4033, 0.6369], ["Ga", 0.4948, 0.7999, 0.8988], ["O", 0.0261, 0.6238, 0.6556], ["O", 0.5593, 0.5562, 0.1786], ["Ga", 0.0046, 0.8774, 0.362], ["O", 0.1593, 0.3627, 0.1342], ["O", 0.9661, 0.4673, 0.8978], ["O", 0.1414, 0.8931, 0.7231], ["O", 0.0878, 0.8763, 0.5012], ["O", 0.0223, 0.5318, 0.2437], ["Ga", 0.2684, 0.7461, 0.0398], ["Tm", 0.6454, 0.1124, 0.4864], ["O", 0.7693, 0.5468, 0.2571], ["O", 0.2047, 0.5041, 0.9014], ["O", 0.3971, 0.6376, 0.0377], ["Ga", 0.5516, 0.4103, 0.1098], ["O", 0.3322, 0.7733, 0.8768], ["O", 0.5539, 0.0493, 0.1028], ["Ga", 0.1519, 0.0104, 0.5824], ["Tm", 0.6072, 0.6129, 0.3765], ["O", 0.9165, 0.3016, 0.1967], ["O", 0.636, 0.4111, 0.4056], ["O", 0.9614, 0.3737, 0.623], ["O", 0.1982, 0.6291, 0.4206], ["O", 0.7612, 0.1898, 0.3379]]}, "structure_after_r2scan": {"lattice_angstrom": [[11.393, 0.107, -0.007], [0.107, 11.283, -0.1], [-0.007, -0.1, 11.383]], "sites_fractional": [["O", 0.6377, 0.9939, 0.3052], ["O", 0.107, 0.2806, 0.3809], ["O", 0.8396, 0.8023, 0.6707], ["O", 0.4668, 0.4008, 0.9741], ["Ga", 0.286, 0.819, 0.7262], ["Ga", 0.5914, 0.0384, 0.95], ["Ga", 0.8024, 0.9456, 0.7501], ["Ga", 0.8912, 0.1499, 0.2457], ["O", 0.9812, 0.9168, 0.9836], ["Tm", 0.0702, 0.5261, 0.0389], ["O", 0.7312, 0.9646, 0.8981], ["Ga", 0.7671, 0.3708, 0.2851], ["Tm", 0.5045, 0.8732, 0.2021], ["O", 0.587, 0.1865, 0.883], ["Ga", 0.067, 0.958, 0.8539], ["Ga", 0.9859, 0.7784, 0.0793], ["Ga", 0.2925, 0.2721, 0.1504], ["O", 0.5789, 0.7961, 0.0388], ["O", 0.3501, 0.1747, 0.0243], ["Ga", 0.397, 0.5978, 0.2094], ["O", 0.1153, 0.7159, 0.9955], ["Ga", 0.4436, 0.2519, 0.9191], ["O", 0.3287, 0.8872, 0.0986], ["Ga", 0.0457, 0.3698, 0.2604], ["O", 0.6795, 0.5281, 0.9356], ["O", 0.4153, 0.3647, 0.1985], ["Ga", 0.3553, 0.6526, 0.4556], ["Tm", 0.0949, 0.4577, 0.7534], ["O", 0.2668, 0.7197, 0.6012], ["O", 0.2828, 0.1484, 0.2537], ["O", 0.2766, 0.0793, 0.6747], ["O", 0.6657, 0.3103, 0.1608], ["O", 0.9042, 0.641, 0.0575], ["Ga", 0.1455, 0.1232, 0.3371], ["O", 0.0102, 0.0467, 0.2958], ["O", 0.4299, 0.8832, 0.6721], ["O", 0.4717, 0.0303, 0.4786], ["O", 0.4859, 0.6222, 0.5488], ["O", 0.2377, 0.6277, 0.1729], ["Ga", 0.0925, 0.3, 0.5426], ["Ga", 0.3805, 0.1399, 0.3975], ["Ga", 0.2177, 0.1744, 0.7992], ["O", 0.8452, 0.8985, 0.4016], ["Tm", 0.7167, 0.6553, 0.0974], ["O", 0.0504, 0.1422, 0.5781], ["O", 0.2097, 0.3815, 0.6183], ["O", 0.9355, 0.0278, 0.782], ["O", 0.423, 0.7361, 0.314], ["Ga", 0.3285, 0.0103, 0.9952], ["O", 0.7922, 0.6084, 0.502], ["Ga", 0.5937, 0.5434, 0.789], ["Ga", 0.8123, 0.4551, 0.8677], ["Tm", 0.7737, 0.4116, 0.5597], ["O", 0.3442, 0.2736, 0.7981], ["O", 0.4288, 0.5246, 0.7747], ["O", 0.5274, 0.197, 0.3288], ["O", 0.526, 0.1785, 0.6489], ["O", 0.4578, 0.9667, 0.8961], ["Ga", 0.1218, 0.6581, 0.2851], ["Ga", 0.8725, 0.6427, 0.6449], ["O", 0.8867, 0.4094, 0.4009], ["Ga", 0.6395, 0.1448, 0.2129], ["O", 0.6562, 0.7573, 0.258], ["Ga", 0.7631, 0.8519, 0.5331], ["O", 0.5999, 0.4036, 0.6885], ["O", 0.0633, 0.8062, 0.2258], ["O", 0.625, 0.7876, 0.5018], ["O", 0.1925, 0.0488, 0.9093], ["Ga", 0.3597, 0.5207, 0.9173], ["O", 0.4211, 0.5222, 0.3598], ["O", 0.9887, 0.6982, 0.408], ["O", 0.7887, 0.299, 0.8238], ["Ga", 0.4803, 0.3628, 0.3581], ["Ga", 0.6515, 0.252, 0.7389], ["O", 0.7974, 0.0914, 0.1266], ["O", 0.7547, 0.2258, 0.6048], ["Ga", 0.8927, 0.5715, 0.3639], ["O", 0.8261, 0.8489, 0.1314], ["O", 0.781, 0.5385, 0.7241], ["O", 0.2387, 0.0557, 0.446], ["O", 0.0852, 0.2605, 0.801], ["Ga", 0.1121, 0.711, 0.5398], ["Ga", 0.7508, 0.8846, 0.2709], ["Tm", 0.9252, 0.2085, 0.7175], ["Ga", 0.5296, 0.7576, 0.6276], ["Ga", 0.4318, 0.0443, 0.6343], ["Ga", 0.8342, 0.9726, 0.0258], ["O", 0.5769, 0.7163, 0.781], ["O", 0.3836, 0.2932, 0.469], ["O", 0.7188, 0.9899, 0.6183], ["Tm", 0.4015, 0.3662, 0.6449], ["Ga", 0.4886, 0.7912, 0.9066], ["O", 0.0321, 0.6244, 0.6522], ["O", 0.5589, 0.558, 0.1769], ["Ga", 0.0033, 0.8766, 0.3627], ["O", 0.1559, 0.3572, 0.1366], ["O", 0.9663, 0.468, 0.8938], ["O", 0.1405, 0.8966, 0.7223], ["O", 0.0898, 0.8777, 0.4988], ["O", 0.0239, 0.5312, 0.245], ["Ga", 0.2661, 0.742, 0.0382], ["Tm", 0.646, 0.1172, 0.4806], ["O", 0.7696, 0.5468, 0.2572], ["O", 0.2051, 0.495, 0.9051], ["O", 0.3973, 0.6357, 0.0289], ["Ga", 0.5495, 0.4096, 0.1114], ["O", 0.327, 0.7764, 0.8742], ["O", 0.5555, 0.0509, 0.1043], ["Ga", 0.1523, 0.0111, 0.5802], ["Tm", 0.6078, 0.6176, 0.3797], ["O", 0.9163, 0.3004, 0.1958], ["O", 0.6369, 0.4121, 0.4058], ["O", 0.9624, 0.3723, 0.6229], ["O", 0.2004, 0.627, 0.4202], ["O", 0.7629, 0.1933, 0.3386]]}, "run_times": ["r²SCAN and HSE06 on the channel's crystal in our DFT code (4 atoms): 11 s on 16 vCPUs (Intel Xeon).", "melt, quench and vibrations of the glass with PET-MAD, 6 runs (115 atoms): 1,318 to 2,578 s each on 4 vCPUs (AMD EPYC, Intel Xeon).", "r²SCAN relaxation of the glass in our DFT code, 6 runs (115 atoms): 216 to 492 s each on 16 vCPUs (Intel Xeon).", "levels of the glass in our DFT code, once with HSE06 and twice with dielectric-dependent PBE0, 6 runs (115 atoms): 475 to 921 s each on 16 vCPUs (Intel Xeon).", "melt and quench of the insulator on the channel with PET-MAD, 10 runs (302 atoms): 955 to 1,987 s each on 16 vCPUs (AMD EPYC, Intel Xeon).", "r²SCAN relaxation of the stack in our DFT code, 10 runs (392 atoms): 526 to 2,134 s each on 16 vCPUs (Intel Xeon)."]}